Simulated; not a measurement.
{"formula": "Sc3CoC4", "space_group": "Immm", "property": "Raman spectrum", "method": {"name": "harmonic modes at Γ, from force constants by displacements in r²SCAN", "program": "The DFT code, with our own scripts for the modes and their symmetries", "known_error": "In our tests on 8 metals, half of 23 measured Raman lines were met within 2.1%, but three were 13 to 15% off."}, "notes": ["Only a few kinds of bond are examined in naming a mode's motion, so it may also stretch others.", "The lines' areas aren't calculated.", "The magnetic order has less symmetry than the atoms, and the modes are averaged over its domains, so any splitting that it causes is left out.", "Scattering by magnons is left out.", "The k-points can move a metal's low modes far: in our tests a denser mesh raised one by half in one metal, and made a large imaginary one real in another."], "caution": "Some of these results are doubtful; see the notes after them.", "structure": {"cell": {"a": 3.429, "b": 4.324, "c": 11.922}, "sites": [["Sc", "2a", 0, 0, 0], ["Sc", "4j", 0.5, 0, 0.3118], ["Co", "2c", 0.5, 0.5, 0], ["C", "8l", 0, 0.3324, 0.3764]], "relaxed_in": "r²SCAN", "starting_structure": "a measured one from the Crystallography Open Database"}, "values": {"lines_allowed_by_symmetry": 9, "strongest_line_cm-1": null, "strongest_line_percent_of_area": null, "strongest_line_efficiency_1e-9_per_cm_per_sr": null, "total_efficiency_1e-9_per_cm_per_sr": null, "lines": [{"frequency_cm-1": 246, "symmetry": "B2g", "kinetic_energy_and_motion": "Sc 95%"}, {"frequency_cm-1": 304, "symmetry": "B3g", "kinetic_energy_and_motion": "Sc 82%, C 18%"}, {"frequency_cm-1": 307, "symmetry": "Ag", "kinetic_energy_and_motion": "Sc 99%"}, {"frequency_cm-1": 400, "symmetry": "B3g", "kinetic_energy_and_motion": "C 84%, Sc 16%; shifts C₂ groups"}, {"frequency_cm-1": 414, "symmetry": "B2g", "kinetic_energy_and_motion": "C 95%; shifts C₂ groups"}, {"frequency_cm-1": 537, "symmetry": "B1g", "kinetic_energy_and_motion": "C 100%; turns C₂ groups"}, {"frequency_cm-1": 539, "symmetry": "Ag", "kinetic_energy_and_motion": "C 99%; shifts C₂ groups"}, {"frequency_cm-1": 628, "symmetry": "B3g", "kinetic_energy_and_motion": "C 99%; turns C₂ groups"}, {"frequency_cm-1": 1064, "symmetry": "Ag", "kinetic_energy_and_motion": "C 99%; stretches C–C"}], "optical_modes_by_where_symmetry_allows_them": {"Raman": "3Ag + B1g + 2B2g + 3B3g", "infrared": "4B1u + 4B2u + 3B3u", "neither Raman nor infrared": "Au"}}, "ground_state": {"method": "r²SCAN", "program": "dft", "energy_above_hull_meV_per_atom": 0, "magnetic_order": "antiferromagnetic"}, "notes_on_the_results": {"notes": ["In r²SCAN the crystal has no gap, so any laser would be in resonance.", "A separate calculation of its harmonic spectrum, by frozen waves, found no imaginary mode at its own wavevectors.", "The remaining notes are on the crystal's structure and ground state.", "DFT often gives a metal weak moments that the real one lacks, so this one's may not be real."]}, "run_times": {"this_property": ["r²SCAN finite-difference Γ-point phonons with their ground state (16 atoms, 525 k-points, spin-polarised): 49 min on 16 vCPUs (Intel Xeon)."]}}